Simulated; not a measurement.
{"formula": "SrMnF5", "space_group": "C2/c", "property": "electric field gradients and quadrupole couplings", "method": {"name": "r²SCAN+U (U = 1.7 eV on Mn)", "program": "dft", "known_error": "In our tests on 74 crystals, none a known magnet or with a U, 83 quadrupole couplings lay typically 10% from the measured ones, but small ones can be far off, and in four salts with nearly degenerate d orbitals Fe's Mössbauer splittings were mostly 1.6 to 3 times too large."}, "notes": ["The gradients are for atoms at rest. Vzz is the tensor's principal value of largest size. A coupling is the size of eQVzz/h, for the isotope's tabulated quadrupole moment Q (Stone, IAEA, INDC(NDS)-0833, 2021). A site's number counts its element's sites in the structure's order.", "The gradients are those of the magnetic state, whose order, uneven filling of the orbitals or slight distortion can give a site a gradient or an asymmetry that the structure's symmetry forbids. Where it makes a site's atoms differ, the largest is given. An NQR line leaves out the hyperfine field of that order, which would split it.", "The remaining notes are on the crystal's structure and ground state.", "In our tests on five chlorides and bromides, the gap in r²SCAN with a U was up to 1.5 eV too narrow. We have tested no fluoride, whose gap may be several eV too narrow.", "r²SCAN+U can choose the wrong magnetic order, or give one to a crystal that really has none."], "caution": "The crystal's structure or ground state is in some doubt; see the notes after the results.", "structure": {"cell": {"a": 9.361, "b": 6.555, "c": 8.163, "beta": 115.99}, "sites": [["Sr", "4e", 0, 0.4528, 0.25], ["Mn", "4a", 0, 0, 0], ["F", "4e", 0, 0.075, 0.25], ["F", "8f", 0.008, 0.2889, 0.9729], ["F", "8f", 0.2166, 0.0124, 0.6103]], "relaxed_in": "r²SCAN+U (U = 1.7 eV on Mn)", "starting_structure": "a calculated one, made by putting other elements into a structure from the Materials Project or the Crystallography Open Database and relaxing it with the learned potential PET-OMat"}, "values": {"sites": {"Sr": {"Vzz_1e21_V_per_m2": -0.43, "asymmetry": 0.24, "isotope": "87Sr", "quadrupole_coupling_size_MHz": 3.16, "highest_NQR_line_MHz": 0.524}, "Mn": {"Vzz_1e21_V_per_m2": -6.0, "asymmetry": 0.58, "Vzz_axis": "at 90° to its shortest bond (to F)", "isotope": "55Mn", "quadrupole_coupling_size_MHz": 47.9, "highest_NQR_line_MHz": 13.6}, "F1": {"Vzz_1e21_V_per_m2": 6.93, "asymmetry": 0.59}, "F2": {"Vzz_1e21_V_per_m2": 8.21, "asymmetry": 0.44}, "F3": {"Vzz_1e21_V_per_m2": 11.5, "asymmetry": 0.05}}}, "ground_state": {"method": "r²SCAN+U", "program": "dft", "energy_above_hull_meV_per_atom": 0, "magnetic_order": "antiferromagnetic"}, "notes_on_the_results": {"notes": ["By Löwdin's projections, Mn's d orbitals hold 4.86 electrons, and dxy + dx²−y² − (dxz + dyz)/2 − dz² is −0.50, with z along the axis of Vzz. These counts move charge from anions to cations, so they compare only between sites with like neighbours, and to about 0.03 electron. A positive imbalance makes Vzz more positive, but uneven p orbitals, which aren't counted, often outweigh it.", "The remaining notes are on the crystal's structure and ground state.", "The electrons with a U may settle in several states, and this is the lowest that a search found in this cell."]}, "run_times": {"this_property": ["r²SCAN+U single point with electric field gradients (14 atoms, 189 k-points, spin-polarised): 29 s on 16 vCPUs (AMD EPYC).", "r²SCAN+U single point (14 atoms, 189 k-points, spin-polarised): 36 s on 16 vCPUs (AMD EPYC).", "Together these used 17 vCPU-minutes."]}}